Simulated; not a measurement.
{"material": "Cmce Ga(100) on Pbcn V₂C(010)", "family": "joints between two conductors", "design": {"substrate": "V2C", "film": "Ga", "fit": 1}, "method": "One abrupt interface between two stoichiometric slabs in vacuum, at 0 K, with the film strained to the substrate. Indices are on the axes of each space group's standard setting. Each crystal was relaxed beforehand in r²SCAN+rVV10 in VASP. The learned potential PET-MAD ranked its faces and endings, and with D3 chose the arrangement, and but for magnetic metals and some other magnets set the film's thinning and inner displacements and each slab's far face, which DFT holds as they are. r²SCAN+rVV10 in our DFT code (PAW, 480 eV, dipole correction) relaxed up to 6 Å on each side of the interface, and the same atoms of each slab alone, for up to three pairs of endings. The values are those of the pair with the highest work of separation less the cost of its two cuts, which is the potential's less what the bare slabs gain in DFT.", "check_against_measurements": {"summary": "The works were compared with published values for 30 pairs. The 6 pairs of solid elements, whose values rest on estimated surface energies, were 0.27 J/m² off (root mean square), but the 24 of a metal on a carbide, nitride or boride, mostly measured as liquid drops and then raised by 28% (the median by which the solid metals' calculated surface energies exceed their liquids' measured surface tensions), were 1.3 J/m² too high on average, and their differences hardly beat predicting none (1.15 against 1.26 J/m²). The work functions of 41 faces, nearly all of elements, were 0.31 eV off, and 0.11 eV too low on average. Works between other compounds, and the distance, are unchecked. About a fifth of the library was added after this comparison: most of its magnets, ordered alloys and semimetals, every crystal of over 24 atoms, and those with Pr, Nd or a noble gas.", "properties": {"work of separation": {"bar": "missed, with an error in a change of 1.18 J/m², against a bar of 0.45 and 1.44 for predicting no change", "least_change_taken_as_resolved": "1.45 J/m²"}, "contact potential": {"bar": "missed, with an error in a change of 0.41 eV, against a bar of 0.30 and 0.82 for predicting no change", "least_change_taken_as_resolved": "0.45 eV"}}}, "warnings": ["Nothing tests how far the two crystals would react in time, or whether this interface could be grown. Other faces, endings or oxygen contents can give very different values."], "caution": "Some of these results are doubtful; see the notes after them.", "substrate": {"formula": "V2C", "space_group": "Pbcn", "lattice_lengths_A": [4.504, 5.737, 4.997], "face": "(010)", "cells_in_the_ending": 1, "outer_planes_before_relaxing": "V₂C, V₂C at 1.4 Å, V₂C at 2.9 Å", "on_the_relaxed_bare_face": "each element's outermost atom lies at a depth of 0.0 Å for C and 0.0 Å for V", "bare_work_function_eV": 3.65}, "film": {"formula": "Ga", "space_group": "Cmce", "lattice_lengths_A": [4.465, 7.564, 4.483], "face": "(100)", "cells_in_the_ending": 1, "outer_planes_before_relaxing": "Ga₄, Ga₄ at 2.2 Å", "note": "The lattice lengths are the unstrained crystal's, and the bare levels the strained film's.", "bare_work_function_eV": 4.44}, "fit": "2 cells of Ga(100) on 3 of V₂C(010), with [001] along [100], in 67.5 Å² and 138 atoms; the film is strained by +0.5% and −0.9% in the plane and +0.6% along its normal", "values": {"work_of_separation_J_per_m2": 3.26, "shortest_distance_across_A": 2.05, "contact_potential_eV": 0.79}, "standard_errors": {"work_of_separation_J_per_m2": 0.05, "contact_potential_eV": 0.06, "shortest_distance_across_A": 0.01}, "definitions": {"work_of_separation_J_per_m2": "The energy to part the interface into two relaxed slabs, with the film still strained.", "shortest_distance_across_A": "The shortest distance between an atom of the substrate and one of the film.", "contact_potential_eV": "The film's work function less the substrate's, on the bare faces that join.", "standard_errors": "Rough allowances for tied endings, a field in a slab, charge in r²SCAN's bands or a semimetal's gap on the k-mesh. They aren't statistical, and leave out the method's own error."}, "search": ["the learned potential PET-MAD, with D3's dispersion, relaxed 32 placings of 2 pairs of endings, and has a work of separation of 3.36 J/m² for this one", "V₂C ends, before relaxing and in one cell of its face, in V₂C, V₂C at 1.4 Å, V₂C at 2.9 Å", "Ga ends, before relaxing and in one cell of its face, in Ga₄, Ga₄ at 2.2 Å"], "other_endings": ["in the same DFT with V₂C ending in V₂C, V₂C at 1.5 Å, V₂C at 2.9 Å, which ranks 0.04 J/m² behind: contact potential +0.67 eV and work of separation 3.16 J/m², with a bare work function of 3.77 eV for V₂C and Ga–C nearest across (its joined cell's furthest atom, of Ga, moved 2.84 Å; less sure, for a rearranged joined cell)", "another pair of endings ties with the first, in this ranking or in the potential's alone, so its values could have come first"], "bonding": "shortest distance across 2.05 Å (Ga–C, the film's atom first); contacts within 1.17 times their covalent radii and 0.7 Å of both atoms' shortest: Ga–C 8.9 per nm² at 2.05–2.15 Å, Ga–V 31.1 per nm² at 2.53–3.12 Å", "structure": {"cell_A": [[4.504, 0.0, 0.0], [0.0, 14.991, 0.0], [0.0, 0.0, 40.32]], "symbols": "C V V V V C C V V V V C C V V V V C C V V V V C C V V V V C C V V V V C C V V V V C C V V V V C C V V V V C C V V V V C C V V V V C C V V V V C C V V V V C C V V V V C C V V V V C Ga Ga Ga Ga Ga Ga Ga Ga Ga Ga Ga Ga Ga Ga Ga Ga Ga Ga Ga Ga Ga Ga Ga Ga Ga Ga Ga Ga Ga Ga Ga Ga Ga Ga Ga Ga Ga Ga Ga Ga Ga Ga Ga Ga Ga Ga Ga Ga", "substrate_atoms": 90, "positions_from_the_learned_potential_A": [[0.0, 1.25, 7.21], [1.12, 4.7, 7.34], [3.38, 2.79, 7.34], [3.28, 0.34, 8.55], [1.23, 2.15, 8.55], [0.0, 3.74, 8.63], [2.25, 1.25, 10.06], [3.42, 2.86, 10.11], [1.09, 4.63, 10.11], [1.1, 2.12, 11.44], [3.4, 0.37, 11.45], [2.25, 3.75, 11.49], [0.0, 1.25, 12.91], [1.16, 4.62, 12.96], [3.34, 2.88, 12.96], [3.34, 0.38, 14.3], [1.16, 2.12, 14.3], [0.0, 3.75, 14.35], [2.25, 1.24, 15.77], [3.4, 2.87, 15.81], [1.1, 4.62, 15.8], [1.09, 2.13, 17.14], [3.41, 0.37, 17.16], [2.25, 3.74, 17.19], [0.0, 1.25, 18.62], [1.2, 4.64, 18.67], [3.31, 2.85, 18.67], [3.35, 0.41, 20.01], [1.14, 2.15, 19.97], [0.01, 3.74, 20.03], [0.0, 6.24, 7.21], [1.12, 9.69, 7.34], [3.38, 7.79, 7.34], [3.28, 5.34, 8.55], [1.23, 7.15, 8.55], [0.0, 8.74, 8.63], [2.25, 6.24, 10.06], [3.42, 7.86, 10.11], [1.09, 9.62, 10.11], [1.1, 7.12, 11.44], [3.4, 5.37, 11.45], [2.25, 8.74, 11.49], [0.0, 6.25, 12.91], [1.16, 9.62, 12.96], [3.34, 7.87, 12.96], [3.34, 5.38, 14.3], [1.16, 7.12, 14.3], [0.0, 8.74, 14.35], [2.25, 6.25, 15.76], [3.4, 7.88, 15.81], [1.1, 9.62, 15.81], [1.1, 7.12, 17.15], [3.42, 5.36, 17.13], [2.26, 8.75, 17.21], [0.01, 6.24, 18.6], [1.19, 9.66, 18.67], [3.32, 7.83, 18.67], [3.36, 5.31, 19.92], [1.14, 7.13, 20.01], [4.5, 8.74, 19.97], [0.0, 11.24, 7.21], [1.12, 14.69, 7.34], [3.38, 12.79, 7.34], [3.28, 10.34, 8.55], [1.23, 12.14, 8.55], [0.0, 13.74, 8.63], [2.25, 11.24, 10.06], [3.42, 12.86, 10.11], [1.09, 14.62, 10.11], [1.1, 12.12, 11.44], [3.4, 10.37, 11.45], [2.25, 13.74, 11.49], [0.0, 11.24, 12.91], [1.16, 14.61, 12.96], [3.34, 12.87, 12.96], [3.34, 10.37, 14.3], [1.16, 12.11, 14.3], [0.0, 13.74, 14.35], [2.25, 11.25, 15.77], [3.4, 12.88, 15.82], [1.1, 14.61, 15.82], [1.09, 12.13, 17.15], [3.41, 10.37, 17.15], [2.24, 13.75, 17.22], [4.5, 11.27, 18.61], [1.18, 14.64, 18.73], [3.29, 12.86, 18.69], [3.42, 10.37, 20.0], [1.04, 12.13, 20.04], [4.48, 13.78, 20.09], [1.21, 3.75, 33.11], [1.68, 13.75, 33.1], [3.46, 2.5, 33.11], [3.93, 0.0, 33.1], [0.98, 0.11, 30.85], [1.91, 2.41, 30.85], [3.23, 13.65, 30.84], [4.17, 3.86, 30.85], [1.06, 3.83, 28.63], [1.83, 13.69, 28.62], [3.31, 2.44, 28.62], [4.08, 0.08, 28.62], [1.06, 0.05, 26.35], [1.89, 2.39, 26.33], [3.3, 13.75, 26.29], [4.19, 3.7, 26.24], [1.08, 3.57, 23.74], [2.01, 13.68, 23.81], [3.34, 2.34, 24.04], [4.23, 0.01, 23.96], [1.13, 0.05, 21.55], [3.29, 2.67, 21.44], [3.06, 13.02, 21.34], [1.23, 4.82, 21.41], [1.21, 11.25, 33.11], [1.68, 6.25, 33.1], [3.46, 10.0, 33.11], [3.93, 7.5, 33.1], [0.98, 7.61, 30.85], [1.91, 9.91, 30.85], [3.23, 6.15, 30.84], [4.17, 11.35, 30.85], [1.06, 11.32, 28.63], [1.83, 6.19, 28.62], [3.31, 9.94, 28.62], [4.08, 7.57, 28.62], [1.04, 7.53, 26.46], [1.72, 9.9, 26.47], [3.36, 6.03, 26.48], [4.04, 11.4, 26.5], [1.17, 11.38, 24.33], [1.68, 5.9, 24.49], [3.3, 9.89, 24.45], [3.77, 7.49, 24.29], [1.18, 7.58, 22.68], [1.38, 9.74, 21.34], [3.39, 7.43, 21.38], [4.06, 11.05, 22.43]], "relaxed_positions_A": [[0.0, 1.25, 7.21], [1.12, 4.7, 7.34], [3.38, 2.79, 7.34], [3.28, 0.34, 8.55], [1.23, 2.15, 8.55], [0.0, 3.74, 8.63], [2.25, 1.25, 10.06], [3.42, 2.86, 10.11], [1.09, 4.63, 10.11], [1.1, 2.12, 11.44], [3.4, 0.37, 11.45], [2.25, 3.75, 11.49], [0.0, 1.25, 12.91], [1.16, 4.62, 12.96], [3.34, 2.88, 12.96], [3.34, 0.38, 14.3], [1.16, 2.12, 14.3], [0.0, 3.75, 14.35], [2.25, 1.25, 15.78], [3.41, 2.87, 15.82], [1.1, 4.61, 15.82], [1.08, 2.12, 17.16], [3.41, 0.38, 17.17], [2.25, 3.74, 17.2], [-0.01, 1.25, 18.64], [1.19, 4.61, 18.68], [3.32, 2.88, 18.68], [3.34, 0.41, 20.02], [1.11, 2.12, 20.0], [-0.01, 3.75, 20.1], [0.0, 6.24, 7.21], [1.12, 9.69, 7.34], [3.38, 7.79, 7.34], [3.28, 5.34, 8.55], [1.23, 7.15, 8.55], [0.0, 8.74, 8.63], [2.25, 6.24, 10.06], [3.42, 7.86, 10.11], [1.09, 9.62, 10.11], [1.1, 7.12, 11.44], [3.4, 5.37, 11.45], [2.25, 8.74, 11.49], [0.0, 6.25, 12.91], [1.16, 9.62, 12.96], [3.34, 7.87, 12.96], [3.34, 5.38, 14.3], [1.16, 7.12, 14.3], [0.0, 8.74, 14.35], [2.25, 6.24, 15.77], [3.41, 7.88, 15.82], [1.1, 9.62, 15.82], [1.1, 7.11, 17.16], [3.42, 5.36, 17.15], [2.26, 8.75, 17.2], [0.02, 6.24, 18.62], [1.2, 9.67, 18.66], [3.34, 7.85, 18.66], [3.4, 5.36, 19.97], [1.15, 7.12, 20.01], [4.53, 8.75, 19.96], [0.0, 11.24, 7.21], [1.12, 14.69, 7.34], [3.38, 12.79, 7.34], [3.28, 10.34, 8.55], [1.23, 12.14, 8.55], [0.0, 13.74, 8.63], [2.25, 11.24, 10.06], [3.42, 12.86, 10.11], [1.09, 14.62, 10.11], [1.1, 12.12, 11.44], [3.4, 10.37, 11.45], [2.25, 13.74, 11.49], [0.0, 11.24, 12.91], [1.16, 14.61, 12.96], [3.34, 12.87, 12.96], [3.34, 10.37, 14.3], [1.16, 12.11, 14.3], [0.0, 13.74, 14.35], [2.25, 11.25, 15.78], [3.4, 12.88, 15.83], [1.08, 14.62, 15.83], [1.08, 12.13, 17.16], [3.42, 10.39, 17.16], [2.24, 13.75, 17.22], [4.49, 11.27, 18.64], [1.15, 14.61, 18.71], [3.29, 12.88, 18.71], [3.4, 10.36, 20.01], [1.04, 12.14, 20.05], [4.46, 13.77, 20.14], [1.24, 3.76, 33.22], [1.71, 13.75, 33.21], [3.49, 2.51, 33.21], [3.96, 0.01, 33.21], [1.01, 0.12, 30.96], [1.94, 2.42, 30.95], [3.26, 13.65, 30.95], [4.19, 3.86, 30.96], [1.09, 3.83, 28.73], [1.86, 13.69, 28.73], [3.34, 2.45, 28.73], [4.11, 0.08, 28.73], [1.04, 0.04, 26.42], [2.0, 2.33, 26.44], [3.29, 13.75, 26.38], [4.28, 3.68, 26.36], [1.19, 3.56, 23.83], [2.0, 13.68, 23.79], [3.46, 2.36, 24.09], [4.22, -0.02, 24.01], [1.13, -0.07, 21.5], [3.26, 2.69, 21.45], [3.09, 12.9, 21.39], [1.32, 4.66, 21.36], [1.24, 11.25, 33.22], [1.71, 6.26, 33.21], [3.49, 10.01, 33.21], [3.96, 7.5, 33.21], [1.01, 7.61, 30.96], [1.94, 9.91, 30.95], [3.26, 6.16, 30.95], [4.19, 11.36, 30.96], [1.09, 11.33, 28.73], [1.86, 6.2, 28.73], [3.34, 9.94, 28.73], [4.11, 7.58, 28.73], [0.97, 7.65, 26.56], [1.81, 9.95, 26.58], [3.37, 5.99, 26.56], [4.15, 11.45, 26.59], [1.26, 11.32, 24.34], [1.52, 5.87, 24.75], [3.42, 9.87, 24.62], [3.64, 7.45, 24.26], [1.03, 7.0, 22.58], [1.37, 9.67, 21.36], [3.33, 7.74, 21.36], [4.05, 10.89, 22.49]], "largest_force_eV_per_A": 0.027}, "notes_on_the_results": {"warnings": ["The joined cell has rearranged, moving an atom of Ga in Ga by 2.0 Å, and another search could end elsewhere.", "The crystals have begun to react or mix, and the values include that. These atoms have lost at least half of their shortest bonds to their own crystal, and are bonded to the other: 1 Ga of Ga (from Ga to C)."]}, "run_times": ["structure search with the learned potential PET-MAD and D3 (138 atoms): 314 s on 16 vCPUs (AMD EPYC).", "r²SCAN+rVV10 relaxation of a slab in our DFT code, 5 runs (48 to 138 atoms): 74 to 569 s each on 16 vCPUs (Intel Xeon).", "r²SCAN+rVV10 single point of a slab in our DFT code, 5 runs (48 to 138 atoms): 74 to 770 s each on 16 vCPUs (Intel Xeon)."]}